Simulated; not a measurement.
{"formula": "Ba3Pd2Au2Ge4", "space_group": "Immm", "property": "electric field gradients and quadrupole couplings", "method": {"name": "r²SCAN", "program": "our DFT code", "known_error": "These runs use's own PAW data, which differ from the ground state's."}, "notes": ["The gradients are for atoms at rest. Vzz is the tensor's principal value of largest size. A coupling is the size of eQVzz/h, for the isotope's tabulated quadrupole moment Q (Stone, IAEA, INDC(NDS)-0833, 2021). A site's number counts its element's sites in the structure's order.", "Spin–orbit coupling is left out, which can move the gradients at and beside Au. In our tests it moved some heavy elements' by next to nothing, and Bi's in Bi₂Se₃ by over half."], "caution": "Some of these results are doubtful; see the notes after them.", "values": {"sites": {"Ba1": {"Vzz_1e21_V_per_m2": 4.17, "asymmetry": 0.83, "isotope": "137Ba", "quadrupole_coupling_size_MHz": 23.8, "highest_NQR_line_MHz": 13.2}, "Ba2": {"Vzz_1e21_V_per_m2": 6.38, "asymmetry": 0.27, "isotope": "137Ba", "quadrupole_coupling_size_MHz": 36.4, "highest_NQR_line_MHz": 18.4}, "Pd": {"Vzz_1e21_V_per_m2": 7.67, "asymmetry": 0.06, "isotope": "105Pd", "quadrupole_coupling_size_MHz": 122, "highest_NQR_line_MHz": 36.7}, "Au": {"Vzz_1e21_V_per_m2": 40.3, "asymmetry": 0.19, "Vzz_axis": "along b", "isotope": "197Au", "quadrupole_coupling_size_MHz": 533, "highest_NQR_line_MHz": 268}, "Ge1": {"Vzz_1e21_V_per_m2": -6.13, "asymmetry": 0.43, "isotope": "73Ge", "quadrupole_coupling_size_MHz": 29.0, "highest_NQR_line_MHz": 4.76}, "Ge2": {"Vzz_1e21_V_per_m2": -0.79, "asymmetry": 0.01, "isotope": "73Ge", "quadrupole_coupling_size_MHz": 3.75, "highest_NQR_line_MHz": 0.625}}}, "structure": {"cell": {"a": 4.579, "b": 4.699, "c": 25.398}, "sites": [["Ba", "2a", 0, 0, 0], ["Ba", "4j", 0.5, 0, 0.1492], ["Pd", "4i", 0, 0, 0.2482], ["Au", "4j", 0.5, 0, 0.3985], ["Ge", "4i", 0, 0, 0.4505], ["Ge", "4j", 0.5, 0, 0.2922]], "relaxed_in": "r²SCAN", "starting_structure": "a calculated one from the Open Quantum Materials Database"}, "ground_state": {"method": "r²SCAN", "program": "our DFT code", "energy_above_hull_meV_per_atom": 24, "magnetic_order": "none"}, "notes_on_the_results": {"notes": ["By Löwdin's projections in our DFT code, Au's d orbitals hold 9.63 electrons, and dxy + dx²−y² − (dxz + dyz)/2 − dz² is −0.04, with z along the axis of Vzz. These counts move charge from anions to cations, so they compare only between sites with like neighbours, and to about 0.03 electron. A positive imbalance makes Vzz more positive, but uneven p orbitals, which aren't counted, often outweigh it.", "The gradient at Pd is what is left of large parts that cancel. In our repeats of gradients over 0.3 × 10²¹ V/m² that passed our other checks, our DFT code's and VASP's sizes differed by over a quarter at 3 of 36 sites of Pd.", "The gradient at Au is less sure than the known error says. Those of linear gold(I) were 11 to 38% too small, and those of square-planar gold(III) up to 1.9 mm/s off, most of all where the measured one is near zero.", "At Ba1, Ba2, Pd, Ge1 and Ge2, a coarser mesh of k-points may change the gradient by up to a quarter, or by 0.04 × 10²¹ V/m² where it is small.", "Where the asymmetry is near 1, Vzz's sign and axis say little."]}, "run_times": {"this_property": ["Our DFT code, r²SCAN single point with electric field gradients (11 atoms, 675 k-points): 2.1 min on 4 vCPUs (Intel Xeon).", "Our DFT code, r²SCAN single point with electric field gradients on a coarser k-mesh as a check (11 atoms, 324 k-points): 29 s on 4 vCPUs (Intel Xeon).", "Our DFT code, r²SCAN single point (11 atoms, 324 k-points): 62 s on 4 vCPUs (AMD EPYC).", "Together these used 15 vCPU-minutes."]}}